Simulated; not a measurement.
{"series": "Rh(cyclo[C(CHCH3)CHCHCHCH])(chd)* → Rh(chd)* + cyclo[C(CHCH3)CHCHCHCH]* (chd is 1,3-cyclohexadiene, C6H8), on the clean faces of conductors", "what_changes": "the face", "about": "These values are gathered from the members' own records, and the series may have further members that aren't given here. A pair of members is compared in the methods that have both. The methods disagree on it if two put it in opposite orders, each by more than any stated margin, and it's otherwise too close to tell if one is within that margin. Signs are counted likewise. A percentage is null where the mean size is within the margin. Agreement between methods doesn't show that they're right.", "quantities": [{"quantity": "the reaction's energy, in eV", "methods_and_checks": ["Plane-wave PAW DFT. rev-vdW-DF2 made the structures and vibrations, from starts that learned potentials proposed, and r²SCAN+rVV10, optB88-vdW and RPBE are single points on those structures. optB88-vdW is close kin to rev-vdW-DF2, so their agreement shows little, and RPBE has no dispersion, so it binds large fragments too weakly. A star marks what is adsorbed. Each fragment is alone in its cell on a clean face, where a film that grows is crowded and rough. Energies are electronic, with no zero-point energy unless they say so. Against 9 binding energies of H, O and small molecules on Ru, Rh and Ir, derived from measurements, the mean absolute error was 0.33 eV (29% of the mean size) in rev-vdW-DF2, 0.49 (43%) in r²SCAN+rVV10, 0.33 (29%) in optB88-vdW and 0.29 (25%) in RPBE. In rev-vdW-DF2, all of them were too strong. RPBE's error is mostly that of NH₃ and two alkanes, which it binds too weakly or not at all. In rev-vdW-DF2, 7 differences between them of over 0.2 eV (0.61 on average) were 25% off, and 100% had the right sign. So rev-vdW-DF2 missed our pass mark (0.2 eV and 25%, with differences under 50% off and 85% right in sign). Trends between faces are barely tested. No measured case had a halogen, a precursor or a large ligand, or was on Mo or a compound. In all 26 whole reactions that were checked against tabulated enthalpies (of metal halides, carbonyls and RuO₄), all four methods put the way from the gaseous precursor to the film too far uphill, by a mean 1.6 to 1.9 eV a molecule (47% to 57% of the mean size). Their spread doesn't show this error, and how it's shared among the steps is unknown."], "members": [{"member": "Rh(100)", "note": "Rh(cyclo[C(CHCH3)CHCHCHCH])(chd)* has a ring that lies on the slab, and holds its Rh by only one carbon, so it's well on the way to splitting.", "rev-vdW-DF2": -0.14, "r²SCAN+rVV10": -0.11, "optB88-vdW": -0.19}, {"member": "Rh(111)", "note": "Rh(cyclo[C(CHCH3)CHCHCHCH])(chd)* has a ring that lies on the slab, and holds its Rh by only one carbon, so it's well on the way to splitting.", "rev-vdW-DF2": -0.38, "r²SCAN+rVV10": -0.34, "optB88-vdW": -0.37, "RPBE": -1.04}, {"member": "Rh(211)", "note": "Rh(cyclo[C(CHCH3)CHCHCHCH])(chd)* has a ring that lies on the slab, and holds its Rh by only one carbon, so it's well on the way to splitting.", "rev-vdW-DF2": -0.63, "r²SCAN+rVV10": -0.67, "optB88-vdW": -0.62, "RPBE": -0.72}]}, {"quantity": "the barrier, as the rise from the reactants to the highest of them, the top and the products, in eV", "methods_and_checks": ["Plane-wave PAW DFT. rev-vdW-DF2 made the structures and vibrations, from starts that learned potentials proposed, and r²SCAN+rVV10, optB88-vdW and RPBE are single points on those structures. optB88-vdW is close kin to rev-vdW-DF2, so their agreement shows little, and RPBE has no dispersion, so it binds large fragments too weakly. A star marks what is adsorbed. Each fragment is alone in its cell on a clean face, where a film that grows is crowded and rough. Energies are electronic, with no zero-point energy unless they say so. Against 15 barriers of small molecules on Ru, Rh, Ir and NiAl, derived from measurements (three are those of functionals that match molecular beams, one of them RPBE), the mean absolute error was 0.41 eV (46% of the mean size) in rev-vdW-DF2, 0.50 (55%) in r²SCAN+rVV10, 0.35 (39%) in optB88-vdW and 0.16 (18%) in RPBE. On average rev-vdW-DF2 put the 7 from the gas 0.56 eV (77%) too low, the 5 splittings on the surface 0.29 eV (31%) too low and the 3 recombinations 0.28 eV (22%) too high. In rev-vdW-DF2, 29 differences between them of over 0.2 eV (0.87 on average) were 58% off, and 86% had the right sign. So rev-vdW-DF2 missed our pass mark (0.2 eV and 25%, with differences under 50% off and 85% right in sign). RPBE met it. Trends between faces are barely tested. No measured case had a halogen, a precursor or a large ligand, or was on Mo or a silicide. In all 26 whole reactions that were checked against tabulated enthalpies (of metal halides, carbonyls and RuO₄), all four methods put the way from the gaseous precursor to the film too far uphill, by a mean 1.6 to 1.9 eV a molecule (47% to 57% of the mean size). Their spread doesn't show this error, and how it's shared among the steps is unknown."], "members": [{"member": "Rh(100)", "note": "The reactants are still whole on both sides of this saddle, so it only changes how they're bound. Rh(cyclo[C(CHCH3)CHCHCHCH])(chd)* has a ring that lies on the slab, and holds its Rh by only one carbon, so it's well on the way to splitting. ", "r²SCAN+rVV10": 0.56, "optB88-vdW": 0.43, "RPBE": 0.41}, {"member": "Rh(111)", "note": "Rh(cyclo[C(CHCH3)CHCHCHCH])(chd)* has a ring that lies on the slab, and holds its Rh by only one carbon, so it's well on the way to splitting.", "r²SCAN+rVV10": 0.6, "optB88-vdW": 0.62, "RPBE": 0.57}, {"member": "Rh(211)", "note": "Rh(cyclo[C(CHCH3)CHCHCHCH])(chd)* has a ring that lies on the slab, and holds its Rh by only one carbon, so it's well on the way to splitting.", "r²SCAN+rVV10": 0.31, "optB88-vdW": 0.43, "RPBE": 0.37}]}]}